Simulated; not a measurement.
{"formula": "BaCuSi2P3", "space_group": "P2_1/m", "property": "Seebeck coefficient against doping and temperature", "of": {"carriers": "electrons"}, "method": {"name": "Boltzmann equation at a constant relaxation time, on r²SCAN's bands with spin–orbit coupling", "program": "The DFT code and BoltzTraP2 26.3.1", "known_error": "In our tests on 18 doped crystals with gaps under 1 eV in r²SCAN, it missed 76 measured coefficients by 24 μV/K in the median, and nine in ten by under 100. Our checks add no k-points between the lines that a note describes, so a value can occasionally be off by several times what they show, above all where many bands cross near an edge, as in a supercell."}, "notes": ["Each mass is that of one parabolic band with as many electrons and the same conductivity or Seebeck coefficient. Those are of the electrons alone, and count the undoped crystal's own among them.", "The values without an axis are for grains of all orientations side by side. In so low a symmetry the axes are the conductivity's principal ones, which are found anew at each doping and temperature.", "While one sign of carrier conducts, the coefficient depends on how the relaxation time changes with energy, and not on its length. The second set of values has scattering in proportion to the density of states, which in doped crystals missed measurements by more, nearly always falling short, and sometimes had the wrong sign.", "The highest power factor is sought among the dopings of 10¹⁷ to 10²¹ per cm³ that give the coefficient the carriers' own sign, and leave the Fermi level within 0.5 eV of the gap.", "Doping only moves the Fermi level in the static crystal's bands, which is crude at 10²¹ per cm³. Phonon drag and polarons are left out, and whether the crystal can be so doped or so heated isn't calculated."], "caution": "Some of these results are doubtful; see the notes after them.", "structure": {"cell": {"a": 4.56, "b": 10.198, "c": 6.97, "beta": 109.24}, "sites": [["Ba", "2e", 0.2207, 0.25, 0.0088], ["Cu", "2e", 0.4138, 0.25, 0.5973], ["Si", "4f", 0.231, 0.559, 0.5274], ["P", "2e", 0.9147, 0.25, 0.3685], ["P", "4f", 0.3785, 0.5539, 0.2467]], "relaxed_in": "r²SCAN", "starting_structure": "a calculated one from the Open Quantum Materials Database"}, "values": {"net_doping_per_cm3": [1e+18, 1e+19, 1e+20, 1e+21], "seebeck_coefficient_microvolt_per_K": {"300 K": [-413, -220, -68, null], "600 K": [-496, -300, -122, null], "900 K": [-397, -347, -163, null]}, "seebeck_coefficient_with_scattering_by_density_of_states_microvolt_per_K": {"300 K": [-377, -186, -45, null], "600 K": [-456, -261, -87, null], "900 K": [-424, -303, -118, null]}, "seebeck_coefficient_by_axis_microvolt_per_K": {"best conducting": {"300 K": [-409, -216, -65, null], "600 K": [-491, -296, -118, null], "900 K": [-404, -341, -157, null]}, "second": {"300 K": [-411, -218, -65, null], "600 K": [-492, -297, -118, null], "900 K": [-378, -343, -159, null]}, "third": {"300 K": [-448, -252, -85, null], "600 K": [-530, -334, -146, null], "900 K": [-427, -381, -192, null]}}, "conductivity_over_relaxation_time_1e18_per_ohm_m_s": {"300 K": [0.07, 0.69, 6.5, null], "600 K": [0.066, 0.66, 6.3, null], "900 K": [0.086, 0.63, 5.9, null]}, "conductivity_over_relaxation_time_by_axis_1e18_per_ohm_m_s": {"best conducting": {"300 K": [0.11, 1.1, 9.8, null], "600 K": [0.1, 1.0, 9.3, null], "900 K": [0.13, 0.94, 8.7, null]}, "second": {"300 K": [0.081, 0.8, 7.3, null], "600 K": [0.076, 0.75, 7.0, null], "900 K": [0.098, 0.7, 6.5, null]}, "third": {"300 K": [0.017, 0.18, 2.4, null], "600 K": [0.021, 0.22, 2.5, null], "900 K": [0.032, 0.24, 2.5, null]}}, "undoped_seebeck_coefficient_microvolt_per_K": {"600 K": -153, "900 K": -119}, "undoped_seebeck_coefficient_with_scattering_by_density_of_states_microvolt_per_K": {"600 K": -375, "900 K": -300}, "undoped_seebeck_coefficient_by_axis_microvolt_per_K": {"best conducting": {"600 K": -191, "900 K": -148}, "second": {"600 K": -105, "900 K": -78}, "third": {"600 K": -158, "900 K": -138}}, "undoped_conductivity_over_relaxation_time_1e18_per_ohm_m_s": {"600 K": 0.0025, "900 K": 0.054}, "undoped_conductivity_over_relaxation_time_by_axis_1e18_per_ohm_m_s": {"best conducting": {"600 K": 0.0037, "900 K": 0.078}, "second": {"600 K": 0.003, "900 K": 0.064}, "third": {"600 K": 0.00083, "900 K": 0.02}}, "undoped_carriers_of_each_sign_per_cm3": {"600 K": 2.3e+16, "900 K": 5.4e+17}, "fermi_level_above_the_conduction_band_bottom_eV": {"300 K": [-0.06, 0.01, 0.14, null], "600 K": [-0.18, -0.05, 0.12, null], "900 K": [-0.29, -0.13, 0.1, null]}, "conductivity_mass_in_electron_masses": {"300 K": [0.4, 0.41, 0.43, null], "600 K": [0.42, 0.43, 0.45, null], "900 K": [0.45, 0.45, 0.48, null]}, "seebeck_mass_in_electron_masses": {"300 K": [0.53, 0.53, 0.5, null], "600 K": [0.51, 0.51, 0.49, null], "900 K": [0.5, 0.5, 0.5, null]}, "highest_power_factor_over_relaxation_time_1e10_W_per_m_K2_s": {"300 K": 3.8, "600 K": 9.5, "900 K": 16}, "doping_at_that_power_factor_per_cm3": {"300 K": 3e+19, "600 K": 7e+19, "900 K": 1e+20}, "seebeck_coefficient_at_that_power_factor_microvolt_per_K": {"300 K": -144, "600 K": -148, "900 K": -152}, "gap_of_these_bands_eV": 0.77}, "ground_state": {"method": "r²SCAN", "program": "dft", "energy_above_hull_meV_per_atom": 9, "magnetic_order": "none"}, "notes_on_the_results": {"notes": ["The undoped crystal's own electrons and holes change the coefficient by 10 μV/K or more up to 10¹⁸ per cm³ at 900 K, and the second set's often at heavier doping and lower temperature too. Those values hang on the gap, and on giving electrons and holes the same relaxation time. r²SCAN usually makes a gap too narrow. HSE06 gives these bands a gap of 1.13 eV.", "The bands have a gap of 0.77 eV, against a gap of 0.77 eV without spin–orbit coupling.", "Within 0.3 eV of their bottom, the conduction bands have minima at the zone-boundary point k = (0, 0, 0.5) (one valley). Here k is in the reciprocal axes of the conventional cell. Valleys with a barrier of under 15 meV between them count as one. Where two bands cross, the interpolation can make the crossing look like a valley.", "The sums count the calculated bands' states within 1.2 eV of the band edges, with BoltzTraP2's limit on the Fermi function's argument (fd._FD_XMAX) set to 60. For the second set, our script finds the mean squared velocity at each energy in bins of 0.005 meV, on up to eight randomly shifted k-meshes.", "BoltzTraP2 interpolated the bands from 817 k-points that symmetry leaves distinct, and misses further points near the edges by about 1 meV. The crystal's lattice planes lie up to 10.2 Å apart, so each k-point near a band edge was put on a line of 12 across the zone, at right angles to those planes. As a check, the sums were repeated with lines of half as many, and with a Fourier series that is smoother from one line to the next, each time with other random shifts. That changes the given tables of Seebeck coefficients and conductivities by 5% or less, with a coefficient's size taken as at least 86 μV/K and at most 500.", "The undoped values hang on the gap, and the coefficient above all on the assumption that electrons and holes have the same relaxation time. At 600 K they hold only for a perfect crystal, since a real one's defects can outnumber so few carriers. At 300 K so few carriers cross the gap that they aren't given.", "A null Seebeck coefficient at one doping is where the Fermi level would lie over 0.5 eV beyond the gap, which wasn't calculated.", "The remaining notes are on the crystal's structure and ground state.", "At its size, the gap in r²SCAN is typically 20 to 40% too narrow, by our tests, and can be under half the real one."]}, "run_times": {"this_property": ["r²SCAN+SOC single point with band energies, 5 runs (14 atoms, 60 k-points): from 32 s (bands at 52 k-points) to 4.1 min (bands at 247 k-points) on 16 vCPUs, summing to 9.3 min.", "BoltzTraP2, band interpolation and Boltzmann transport, 3 runs (14 atoms, 9 bands): from 14 s to 19 s (both of those: 817 irreducible k-points) on 4 vCPUs (Intel Xeon), summing to 48 s.", "BoltzTraP2, band interpolation and search for valleys (14 atoms, 9 bands, 329 irreducible k-points): 3 s on 4 vCPUs (AMD EPYC).", "Together these used 2.5 vCPU-hours."]}}